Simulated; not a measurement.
{"what": "The least recoil energy that knocks Si off a surface, as in sputtering and in the ion step of plasma atomic layer etching", "surface": "Si(100)-(2×1), with one H on each dimer atom, then modified (added HCl: 3 in the cell, or 2.5 per nm²)", "kick": "It's given to the Si atom, and not to the ligands that hang on it, along the outward normal.", "series": "Other records change the material, its ending, the modifier, its coverage, the kicked atoms or the angle.", "method": "Born–Oppenheimer molecular dynamics in plane-wave PAW DFT, with r²SCAN in VASP, a cutoff of 400 eV and no dipole correction. It has a shifted 2×2 mesh, Gaussian smearing of 0.08 eV, whose free energy it follows, and the PAW files Cl, H and Si.", "search": "The kicked atoms are given one common velocity, and the rest start still, at 0 K. Velocity Verlet moves them on VASP's forces, with no thermostat and a time step that keeps each move under about 0.1 Å. As bonds stretch, the electrons are solved again from spin-polarised starts, and a lower state is taken. A trial near the threshold then goes back to about where that state became the lower. The energy that it still gains is added to the outward motion of the kicked atoms and their ligands. A trial ends once the leading atom has turned back, or has come clear, with whatever it carries, by 2.5 Å more than the covalent radii's sum and at least 4 Å, or by 0.8 Å less once it's over the whole slab and pulled by under 0.2 eV/Å. One that does neither in 1.6 ps or 700 steps, or that nears the slab's next image, counts as not leaving. One that is clear counts as leaving if it has energy to spare. That is its kinetic energy along the normal, less the binding that remains and the numerical drift of the total energy, of which a hot molecule, or one with atoms that weren't kicked, is charged only its rise's share. The binding comes from the slab and the fragment calculated apart, each neutral and as it stands. Kicks are tried until one that takes it off and one that doesn't lie within 6%. That assumes that a stronger kick never does less, which can fail where the atom runs into others or can take them with it. Where that seemed likely, a weaker kick was tried too.", "limits": "This is one site and one direction, and counts only the first flight. What leaves is taken to be neutral, and the electrons stay in their lowest state that was found. Their total spin is free to change, which a real flight may be too quick for, and would then cost more. There are no vibrations, which would spread the threshold, and no spin–orbit coupling, which would lower it for a heavy open-shell atom. It isn't the ion energy at which sputtering begins, since an ion passes on only part of its energy, and that has to be turned outwards.", "check_against_measurements": "Three thresholds in r²SCAN were checked against electron-beam damage. A threshold's largest part is the energy to free an atom, which was checked by 24 elements' cohesive energies, without zero-point or spin–orbit terms. In r²SCAN those are a mean of 0.36 eV (6%) off, and the differences between elements 0.51 eV (25%), of which 94% have the right sign. The three thresholds meet the marks that were set beforehand, but those differences miss theirs, of 20%, so a comparison between elemental solids is rough. Si's own cohesive energy is 4.67 eV, 0.2% over its sublimation enthalpy at 298 K (CODATA, 1989). Its bonds to other elements weren't checked.", "slab": "Cl₃H₂₇Si₅₆, over 118 Å². The slab was cut from the bulk crystal, with 7 atomic layers and an H-capped back. The lowest 2 layers and their H are held. Of the surface before its modification: This is the flat monohydride, whereas a wafer that was last cleaned in HF is rougher and richer in H. The modified layer is the lowest, in r²SCAN+rVV10 in our DFT code, of those that learned potentials proposed after 4,594 trial structures. A plasma leaves a layer that is less ordered, and often thicker. Its lattice is r²SCAN+rVV10's, from our DFT code. Its free atoms were relaxed in r²SCAN in VASP, to a largest force of 0.04 eV/Å.", "threshold_in_r²SCAN": {"eV": 4.92, "between_eV": [4.861, 5.068], "found": "where the spare energy vanishes, by interpolation", "the_Si_leaves_just_above_it_as": "SiHCl₂"}, "the_kicked_atoms": {"about": "In r²SCAN, before the kick. Bonds are judged by distance, up to 1.25 times the covalent radii's sum, but none is counted between a compound's cations, and only one for an H on a non-metal. Bader's charges scatter by about 0.1 e between like atoms, and divide a bond between the host's own atoms unreliably.", "kicked_mass_Da": 28.1, "depth_of_the_Si_under_the_highest_atom_Å": 1.08, "bonds_to_the_rest_Å": {"Si–Si": [2.33], "Si–Cl": [2.05, 2.06], "Si–H": [1.48]}, "in_the_way": "Going straight, a kicked Si would pass 1.75 Å from Cl 82. They're 2.05 Å apart at rest, and their covalent radii sum to 2.13. That atom is carried off too.", "Bader_charges_e": {"the_kicked_Si": 1.83, "mean_of_the_atoms_that_hold_it": {"Cl": -0.75, "H": -0.6, "Si": 0.13}}, "the_slab's_gap_on_these_k_points_eV": 1.88}, "frozen_removal_energy": {"about": "The energy to take the kicked atoms far away with every atom frozen, theirs and the slab's, as single points on the r²SCAN structure. The slab and the free atoms are each neutral, and each the lowest that a few starting spins led to. The other methods start from r²SCAN's electronic states, and only rVV10 has long-range dispersion. Nothing relaxes, so it's more than a desorption energy.", "eV": {"r²SCAN": 12.08, "r²SCAN+rVV10": 12.19, "PBEsol": 12.16, "RPBE": 11.2, "HSE06": 12.29}, "the_methods": "agree that it costs energy", "spread_eV": 1.09, "spread_%_of_r²SCAN's": 9.0, "moments_in_r²SCAN_μB": {"free Si": 2, "the slab that is left": 1.99}}, "trials_in_r²SCAN": [{"kick_eV": 3.788, "outcome": "the Si turned back", "after_fs": 210, "steps_calculated": 162, "highest_rise_of_its_centre_with_any_ligands_still_near_it_Å": 0.87, "drift_of_the_total_energy_%_of_the_kick": 5.3}, {"kick_eV": 4.473, "outcome": "the Si turned back", "after_fs": 228, "steps_calculated": 187, "highest_rise_of_its_centre_with_any_ligands_still_near_it_Å": 1.01, "gained_by_changes_of_spin_state_eV": 0.01, "drift_of_the_total_energy_%_of_the_kick": 5.6}, {"kick_eV": 4.861, "outcome": "SiHCl₂ comes clear, but would fall back", "after_fs": 283, "steps_calculated": 244, "highest_rise_of_its_centre_with_any_ligands_still_near_it_Å": 2.14, "kinetic_energy_along_the_normal_eV": 0.02, "binding_that_remains_eV": 0.15, "spare_eV": -0.15, "gained_by_changes_of_spin_state_eV": 0.03, "drift_of_the_total_energy_%_of_the_kick": 4.2}, {"kick_eV": 5.068, "outcome": "SiHCl₂ leaves", "after_fs": 97, "steps_calculated": 94, "highest_rise_of_its_centre_with_any_ligands_still_near_it_Å": 1.17, "kinetic_energy_along_the_normal_eV": 0.53, "binding_that_remains_eV": 0.1, "spare_eV": 0.42, "gained_by_changes_of_spin_state_eV": 0.03, "drift_of_the_total_energy_%_of_the_kick": 1.9}, {"kick_eV": 5.283, "outcome": "SiHCl₂ leaves", "after_fs": 97, "steps_calculated": 95, "highest_rise_of_its_centre_with_any_ligands_still_near_it_Å": 1.22, "kinetic_energy_along_the_normal_eV": 0.63, "binding_that_remains_eV": 0.08, "spare_eV": 0.54, "gained_by_changes_of_spin_state_eV": 0.03, "drift_of_the_total_energy_%_of_the_kick": 1.4}, {"kick_eV": 6.545, "outcome": "SiHCl₂ leaves", "after_fs": 100, "steps_calculated": 93, "highest_rise_of_its_centre_with_any_ligands_still_near_it_Å": 1.52, "kinetic_energy_along_the_normal_eV": 1.06, "binding_that_remains_eV": 0.09, "spare_eV": 0.96, "gained_by_changes_of_spin_state_eV": 0.01, "drift_of_the_total_energy_%_of_the_kick": 0.7}, {"kick_eV": 7.285, "outcome": "SiHCl₂ leaves", "after_fs": 96, "steps_calculated": 122, "highest_rise_of_its_centre_with_any_ligands_still_near_it_Å": 1.59, "kinetic_energy_along_the_normal_eV": 1.26, "binding_that_remains_eV": 0.06, "spare_eV": 1.19, "gained_by_changes_of_spin_state_eV": 0.02, "drift_of_the_total_energy_%_of_the_kick": 0.6}, {"kick_eV": 7.686, "outcome": "SiHCl₂ leaves", "after_fs": 95, "steps_calculated": 123, "highest_rise_of_its_centre_with_any_ligands_still_near_it_Å": 1.62, "kinetic_energy_along_the_normal_eV": 1.35, "binding_that_remains_eV": 0.05, "spare_eV": 1.29, "gained_by_changes_of_spin_state_eV": 0.04, "drift_of_the_total_energy_%_of_the_kick": 0.7}, {"kick_eV": 8.109, "outcome": "SiHCl₂ leaves", "after_fs": 94, "steps_calculated": 125, "highest_rise_of_its_centre_with_any_ligands_still_near_it_Å": 1.66, "kinetic_energy_along_the_normal_eV": 1.43, "binding_that_remains_eV": 0.05, "spare_eV": 1.36, "gained_by_changes_of_spin_state_eV": 0.02, "drift_of_the_total_energy_%_of_the_kick": 0.7}, {"kick_eV": 10.29, "outcome": "SiCl(ClH) leaves", "after_fs": 109, "steps_calculated": 101, "highest_rise_of_its_centre_with_any_ligands_still_near_it_Å": 2.25, "kinetic_energy_along_the_normal_eV": 1.88, "binding_that_remains_eV": 0.08, "spare_eV": 1.78, "gained_by_changes_of_spin_state_eV": 0.01, "drift_of_the_total_energy_%_of_the_kick": 1.0}, {"kick_eV": 10.95, "outcome": "SiHCl₂ leaves", "after_fs": 128, "steps_calculated": 158, "highest_rise_of_its_centre_with_any_ligands_still_near_it_Å": 2.43, "kinetic_energy_along_the_normal_eV": 1.1, "binding_that_remains_eV": 0.13, "spare_eV": 0.96, "gained_by_changes_of_spin_state_eV": 0.04, "drift_of_the_total_energy_%_of_the_kick": 0.6}, {"kick_eV": 17.21, "outcome": "SiH leaves", "after_fs": 61, "steps_calculated": 65, "highest_rise_of_its_centre_with_any_ligands_still_near_it_Å": 4.87, "kinetic_energy_along_the_normal_eV": 6.82, "binding_that_remains_eV": 0.24, "spare_eV": 6.54, "gained_by_changes_of_spin_state_eV": 0.06, "drift_of_the_total_energy_%_of_the_kick": 0.3}], "the_slowest_flight_that_left": {"about": "In r²SCAN, after the kick of 5.068 eV. The rise, the kinetic energy and the pull are along the normal, for the centre of mass of the kicked atoms with any ligands that hung on them, less any that have broken away. Their moment is that within the PAW spheres, which hold only part of it.", "columns": ["fs", "rise_Å", "kinetic_energy_eV", "the_cell's_potential_energy_eV", "pull_back_eV_per_Å", "moment_μB"], "rows": [[35.57, 0.51, 0.75, 3.31, 0.85, 0.27], [81.59, 1.01, 0.55, 4.23, 0.21, 0.34]], "hardest_pull_eV_per_Å": 1.73, "at_a_rise_of_Å": 0.2, "as_SiHCl₂_comes_clear": {"angle_from_the_normal_deg": 10, "kinetic_energy_of_its_sideways_motion_eV": 0.02, "kinetic_energy_of_its_rotation_and_vibration_eV": 1.1, "kinetic_energy_of_the_slab_eV": 0.19, "largest_move_of_an_atom_of_the_slab_Å": 0.24}}, "least_energy_of_a_particle_that_could_give_the_kick": {"about": "By the kinematics of one elastic head-on collision, from the r²SCAN threshold. They hold only for one direct hit from behind the atom, as by an electron that has crossed a thin foil, and aren't thresholds for a plasma's ions.", "an_ion_eV": {"He": 11.3, "Ne": 5.05, "Ar": 5.07, "Kr": 6.54, "Xe": 8.47}, "an_electron_keV": 59.5}, "tests_of_the_method": {"The frozen removal energy in r²SCAN on a Γ-centred 3×3 mesh": {"eV": 12.08, "difference_eV": 0.0, "difference_%": 0.0}}, "structure": {"about": "In Å, with atoms counted from 0.", "cell": [[10.872, 0.0, 0.0], [0.0, 10.872, 0.0], [0.0, 0.0, 26.2]], "symbols": ["Si", "Si", "Si", "Si", "Si", "Si", "Si", "Si", "Si", "Si", "Si", "Si", "Si", "Si", "Si", "Si", "H", "H", "H", "H", "H", "H", "H", "H", "H", "H", "H", "H", "H", "H", "H", "H", "Si", "Si", "Si", "Si", "Si", "Si", "Si", "Si", "Si", "Si", "Si", "Si", "Si", "Si", "Si", "Si", "Si", "Si", "Si", "Si", "H", "Si", "Si", "Si", "Si", "Si", "Si", "Si", "Si", "Si", "Si", "Si", "Si", "Si", "Si", "Si", "Si", "Si", "Si", "Si", "Si", "H", "H", "H", "H", "H", "H", "H", "Cl", "H", "Cl", "H", "H", "Cl"], "positions": [[5.436, 5.436, 2.928], [8.154, 8.154, 2.928], [5.436, 0.0, 2.928], [8.154, 2.718, 2.928], [0.0, 5.436, 2.928], [2.718, 8.154, 2.928], [0.0, 0.0, 2.928], [2.718, 2.718, 2.928], [9.513, 6.795, 4.287], [1.359, 9.513, 4.287], [9.513, 1.359, 4.287], [1.359, 4.077, 4.287], [4.077, 6.795, 4.287], [6.795, 9.513, 4.287], [4.077, 1.359, 4.287], [6.795, 4.077, 4.287], [4.63, 4.63, 2.006], [6.242, 6.242, 2.006], [7.348, 7.348, 2.006], [8.959, 8.959, 2.006], [4.632, 10.068, 2.0], [6.239, 0.804, 2.0], [7.35, 1.914, 2.0], [8.957, 3.522, 2.0], [0.804, 6.239, 2.0], [10.068, 4.632, 2.0], [3.522, 8.957, 2.0], [1.914, 7.35, 2.0], [0.806, 0.806, 2.006], [10.066, 10.066, 2.006], [1.912, 1.912, 2.006], [3.524, 3.524, 2.006], [8.16, 5.418, 5.64], [0.014, 8.153, 5.64], [8.145, 0.022, 5.645], [10.864, 2.736, 5.645], [1.36, 6.796, 7.028], [4.081, 9.508, 7.043], [1.383, 1.387, 6.964], [4.052, 4.039, 6.984], [-0.023, 5.474, 8.411], [2.714, 8.143, 8.416], [0.045, 0.045, 8.305], [2.708, 2.703, 8.387], [4.141, 6.766, 9.722], [6.867, 9.432, 9.698], [4.005, 1.274, 9.748], [6.828, 4.189, 9.729], [2.683, 5.497, 11.045], [5.954, 7.659, 10.948], [2.785, -0.194, 11.089], [-0.506, 8.652, 10.932], [3.738, -1.197, 11.643], [13.607, -0.006, 5.647], [5.441, 2.701, 5.65], [13.578, -5.44, 5.649], [16.291, -2.713, 5.639], [6.796, 1.364, 7.053], [9.509, 4.077, 7.046], [6.769, -4.104, 6.951], [9.536, -1.326, 6.959], [5.454, -0.02, 8.425], [8.159, 2.72, 8.441], [5.406, -5.48, 8.302], [8.152, -2.716, 8.221], [9.57, 1.329, 9.742], [12.216, 4.087, 9.73], [9.443, -3.98, 9.702], [12.172, -1.344, 9.72], [8.662, -0.513, 10.911], [10.789, 2.819, 11.091], [7.687, -4.881, 10.947], [7.997, -0.029, 13.088], [2.131, 0.489, 12.231], [11.559, 2.146, 12.161], [9.811, 3.744, 11.731], [12.671, 6.423, 11.808], [5.59, -2.835, 12.342], [-0.161, 8.283, 12.335], [8.059, -5.249, 12.341], [3.725, 4.394, 12.459], [4.803, -8.773, 10.68], [9.562, 0.745, 14.166], [7.49, -1.194, 13.842], [6.034, 3.405, 10.699], [6.479, 1.355, 13.038]], "held_atoms": [0, 1, 2, 3, 4, 5, 6, 7, 8, 9, 10, 11, 12, 13, 14, 15, 16, 17, 18, 19, 20, 21, 22, 23, 24, 25, 26, 27, 28, 29, 30, 31], "kicked_atoms": [72], "direction_of_the_kick": [0, 0, 1], "moves_of_over_0.2_Å_by_the_end_of_the_trial_at_5.068_eV": {"Si 65": [-0.1, -0.09, 0.19], "Si 72": [-0.2, 0.31, 2.01], "Cl 82": [0.3, 0.2, 0.86], "H 83": [-0.1, 2.16, 2.52], "Cl 85": [0.11, -0.27, 0.77]}}, "run_times": ["r²SCAN relaxation in VASP (86 atoms): 335 s on 32 vCPUs (Intel Xeon).", "single point in VASP (r²SCAN), 14 runs (82 to 86 atoms): 70 to 720 s each on 32 vCPUs (AMD EPYC, Intel Xeon).", "single points of a free atom or molecule in VASP, in several spin states (r²SCAN), 11 runs (1 to 4 atoms): 33 to 68 s each on 16 vCPUs (AMD EPYC, Intel Xeon).", "a leg of a r²SCAN trajectory in VASP, 30 runs (86 atoms): 512 to 4,743 s each on 32 vCPUs (AMD EPYC, Intel Xeon).", "single points in VASP (r²SCAN, r²SCAN+rVV10, PBEsol, RPBE), 2 runs (85 to 86 atoms): 167 to 313 s each on 32 vCPUs (AMD EPYC, Intel Xeon).", "single points of a free atom or molecule in VASP, in several spin states (r²SCAN, r²SCAN+rVV10, PBEsol, RPBE) (1 atoms): 51 s on 16 vCPUs (AMD EPYC).", "r²SCAN single point in VASP, with Bader's charges by critic2 (86 atoms): 189 s on 32 vCPUs (AMD EPYC).", "single points in VASP (r²SCAN, HSE06), 2 runs (85 to 86 atoms): 571 to 1,739 s each on 32 vCPUs (AMD EPYC, Intel Xeon).", "single points of a free atom or molecule in VASP, in several spin states (r²SCAN, HSE06) (1 atoms): 46 s on 16 vCPUs (AMD EPYC)."]}